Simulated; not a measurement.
{"formula": "CaAl3Ge", "space_group": "I4mm", "property": "relaxed structure and formation energy", "method": {"name": "r²SCAN", "program": "dft", "known_error": "On alloys and other crystals with few anions or none in our tests, it missed measured formation enthalpies by 0.05 eV per atom and volumes by 1.5% on average. Its competing phases and elements may have used any of our builds. Put on one zero, their energies agreed within 0.13 meV per atom in nine of ten, but about one magnetic run in fifty ended in another state."}, "notes": ["A learned potential took the relaxation's first steps, and DFT finished it. No distortion of lower symmetry was looked for, except any that an order of spins or orbitals brings, so the crystal may be unstable against one.", "The hull is built from a list of measured and predicted phases of these elements, in the same method. Most of those were relaxed by a learned potential and then loosely by DFT, which in a few left the potential's cell as it was.", "The states at the Fermi level are averaged over about 0.1 eV.", "A label such as Al1 counts that element's sites, in the structure's order.", "The formation energy is relative to fcc Ca, fcc Al and diamond Ge.", "Our list of phases has no other structure of this formula, so none was compared."], "values": {"formation_energy_eV_per_atom": -0.26, "energy_above_hull_meV_per_atom": 90, "cohesive_energy_eV_per_atom": 3.61, "band_gap_eV": 0.0, "states_at_fermi_level_per_eV_per_atom": 0.5, "unenhanced_sommerfeld_coefficient_mJ_per_K2_per_mol_of_atoms": 1.17, "density_g_per_cm3": 3.14, "volume_Å3_per_atom": 20.45, "magnetic_order": "none", "dimensions_of_bonding": 3, "is_polar": true, "nearest_neighbours_Å": {"Al–Ge": 2.53, "Al–Al": 2.6, "Ca–Ge": 3.28}, "neighbours": {"Ca": "4 Ge at 3.28 Å and 12 Al (4 at 3.32, 4 at 3.48 and 4 at 3.52 Å)", "Al1": "1 Ge at 2.53 Å, 4 Al at 2.60 Å and 4 Ca at 3.32 Å", "Al2": "6 Al (2 at 2.60 and 4 at 3.05 Å), 2 Ge at 2.64 Å and 4 Ca (2 at 3.48 and 2 at 3.52 Å) [distorted cuboctahedron]", "Ge": "5 Al (1 at 2.53 and 4 at 2.64 Å) and 4 Ca at 3.28 Å"}, "lowest_mixture_of_other_formulas": [{"formula": "CaAl2Ge2", "space_group": "P-3m1", "share_of_atoms": 0.5, "formation_energy_eV_per_atom": -0.481, "structure_is_from": "the Materials Project"}, {"formula": "CaAl2", "space_group": "Fd-3m", "share_of_atoms": 0.3, "formation_energy_eV_per_atom": -0.363, "structure_is_from": "the Materials Project"}, {"formula": "Al", "share_of_atoms": 0.2}], "energy_above_that_mixture_meV_per_atom": 90}, "structure": {"cell": {"a": 4.309, "c": 11.012}, "sites": [["Ca", "2a", 0, 0, 0], ["Al", "2a", 0, 0, 0.38], ["Al", "4b", 0, 0.5, 0.2477], ["Ge", "2a", 0, 0, 0.6096]], "relaxed_in": "r²SCAN", "before_relaxation": {"source": "a calculated one from the Alexandria database", "space_group": "Cm", "cell": {"a": 6.051, "b": 6.043, "c": 6.361, "beta": 116.96}, "sites": [["Ca", "2a", 0, 0, 0], ["Al", "2a", 0.3838, 0, 0.7679], ["Al", "4b", 0.0026, 0.247, 0.5007], ["Ge", "2a", 0.6112, 0, 0.2184]]}}, "notes_on_the_results": {"notes": ["The crystal's relaxation began in space group Cm with 5 atoms in the primitive cell, and ended within 0.03 Å of the higher symmetry of space group I4mm.", "No moments survive from a start with parallel spins."]}, "run_times": {"relaxation_and_ground_state": ["The learned potential PET-MAD, first guess at the structure, which DFT may not use (5 atoms): 12 s on 4 vCPUs (Intel Xeon).", "r²SCAN single point, 3 runs (5 atoms): from 9 s (360 k-points, light settings) to 13 s (360 k-points, spin-polarised, light settings) on 4 vCPUs (AMD EPYC), summing to 32 s.", "r²SCAN relaxation, 2 runs (5 atoms): 8 s (360 k-points, 8 steps) and 44 s (864 k-points, 6 steps) on 16 vCPUs (AMD EPYC).", "r²SCAN single point with band energies (5 atoms, 567 k-points, bands at 524 k-points): 10 s on 16 vCPUs (AMD EPYC).", "Together these used 19 vCPU-minutes."]}}